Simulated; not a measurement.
{"property": "core-level binding energies and their shifts (XPS)", "surface": "Si(111), with one H on each top Si atom", "species": "MoO2Cl2 (dichlorodioxomolybdenum), after a reaction on the surface. It is split into Cl2MoO (bonded to the surface's H and Si) and O (bonded to the surface's Si). Within the adsorbate 1 Mo–O bond opened. Within the slab 1 Si–Si bond opened.", "structure_from": "r²SCAN+rVV10 in our DFT code relaxed it, after a search with a learned potential. That search was for the whole adsorbate and met this product on the way, so other products may lie lower, and the barrier to it wasn't calculated. In that functional it lies at -0.43 eV from the clean slab and the free adsorbate.", "series": ["Core levels of the products of the adsorption of compounds of Mo on Si(111), with one H on each top Si atom, changing the ligands", "Core levels of the products of the adsorption of MoO2Cl2 on the H-ended close-packed faces of group IV, changing the crystal", "Core levels of the products of the adsorption of MoO2Cl2 on H-ended Si, changing the face", "Core levels of the products of the adsorption of MoO2Cl2 on Si(111), changing how the surface is ended"], "slab": "The slab was cut from the bulk crystal, with 3 bilayers and an H-capped back. The lowest bilayer and its H are held. Here its cell has 54 Si, 18 H, Mo, 2 O and 2 Cl in all, on 1.15 nm², which makes 0.87 of the added species per nm².", "definition": "A binding energy is the energy that takes one electron out of that atom's core shell, with the other electrons relaxed and the nuclei held, as in the main line of an X-ray photoelectron spectrum (XPS). It counts from the clean face's vacuum level, with the substrate's own lines held where they are on the clean face, as spectra are aligned in practice. A measured spectrum counts from the sample's Fermi level, and so lies several eV lower, so it's the distances between the lines here, the substrate's included, that compare with one. A shift is this line less the other, so that a positive one is a higher binding energy. Its initial-state part is the change in the depth of the shell's Kohn–Sham level without a hole, and its final-state part is the rest, which is negative where the hole is better screened. Satellites, multiplets and vibrations are left out.", "method": "Plane-wave PAW DFT in VASP 6.6.1, in r²SCAN, HSE06 and PBEsol, all on that one structure, with a cutoff of 450 eV, real-space projectors, Gaussian smearing of 0.05 eV, a shifted 2×2 mesh, and the Coulomb kernel cut off across the vacuum. The PAW files are Si_GW, H, Mo_sv, O and Cl_GW. Each energy is the difference of two self-consistent total energies, with and without the hole (ΔSCF). The hole is spherical and has no spin, and the rest of the core is frozen. The runs have no spin. The electron leaves the slab. Our own classical correction turns the thin slab, with a hole in every cell, into a thick solid with one hole. It treats the hole as a charge in a layered dielectric (after Komsa and Pasquarello, Phys. Rev. Lett. 110, 095505, 2013), whose permittivity is the slab's own answer to a field in r²SCAN. With a hole the bands' fillings are held, with few or no empty bands, so VASP's warnings of too few bands and of their order are expected. The energy is minimised until a step gains under 3 meV, or for at most 16 steps (twice, if those still gain over 30), in PBEsol from the ground state's orbitals, and then in each other functional from the last one's. That aims at the state which grows out of the ground state, though where the hole pulls an empty level down, electrons can drift into it. HSE06 took one point of that mesh, plus r²SCAN's change from there to the whole mesh. Charges are Bader's, from critic2, and count the hole's own. They're only a rough guide to a shift, since a hole makes its atom's basin swell, and the border between two atoms of one element moves easily. So a species' gain of Bader electrons overstates what the hole draws from the slab, most of all where its atom is bonded to the surface. A bond here is a distance within about 0.4 Å of the sum of two covalent radii.", "scale": "", "known_errors": "Our lab check was on bare and ended faces of Si, Ge, diamond and SiC, small organic molecules on Si and Ge, and bare III–V faces. r²SCAN missed 31 measured shifts between two lines of one element in one sample by 0.12 eV on average, or 25% of their mean size (HSE06 by 0.12 eV and PBEsol by 0.14 eV), and by 0.6 at most, and had the right sign in 24 of the 25 of 0.2 eV or more. It missed 6 distances between lines of unlike elements by 0.17 eV on average, or 0.06% (HSE06 by 0.16 eV and PBEsol by 0.24 eV), and by 0.3 at most. In a change of those from one species or surface to another it missed by 0.23 eV, or 25% of the changes' mean size. That met our own marks. It had no case like this one, with such a species on this sort of substrate, so these values' errors may be larger. A transition metal's own line in a compound is less sure: r²SCAN missed 6 measured shifts of Ti, Cr, Fe and Co between gases by 0.45 eV on average, or 18% (HSE06 by 0.30 eV). The scale of Mo is set in a metallic crystal, and carries over to other materials less well. On such scales r²SCAN's binding energies of gases were off from measurements by -0.1 to +0.1 eV for Sn, -1.2 to -0.3 eV for Ti, -1.1 to -0.3 eV for Cr, +0.3 to +0.4 eV for Fe and +0.2 to +0.9 eV for Co (at most 0.3%), and no other element was tested. A distance between such a line and another element's has that error too, and shifts between like compounds should be surer. On the molecules by which we chose the PAW files, r²SCAN's shifts differed on average from those of all-electron PySCF, whose whole core relaxes, by 0.17 eV for Mo (3%; 4 molecules; 0.04 eV in the final-state part alone), 0.03 eV for O (2%; 8 molecules; 0.05 eV in the final-state part alone), 0.09 eV for Cl (3%; 7 molecules; 0.03 eV in the final-state part alone) and 0.18 eV for Si (7%; 6 molecules; 0.11 eV in the final-state part alone). In tests on a few insulators and semiconductors, a line moved by 0.03 eV on average and 0.16 at most with the holes twice as far apart, at the same coverage (21 holes, in PBEsol); by 0.03 eV on average and 0.10 at most with a thicker slab (9 holes, in PBEsol); by 0.01 eV on average and 0.08 at most with a finer k-mesh (15 holes, in PBEsol); by 0.03 eV on average and 0.13 at most with a cutoff of 600 eV and exact projectors (9 holes, in r²SCAN). No shift of a surface species from a free molecule was checked against measurements, and such a one also has the error of the face's vacuum level. The lines are for this coverage, and include the field of the species in the other cells. In three PBEsol tests outside metals, a quarter of the coverage moved a line by 0.14 to 0.37 eV, or 14 to 27% of the species' change to the vacuum level. A line also depends on its structure: bonds 0.02 Å shorter moved one molecule's Hf 4f by 0.22 eV.", "substrate": {"about": "Its own lines are of a hole on one atom near the clean slab's middle, which is only 4 Å under its outermost atoms, moved by their initial-state shifts to the mean of that element's atoms there.", "binding_energy_eV": {"Si 2p3/2": {"r²SCAN": 103.99, "HSE06": 104.06, "PBEsol": 104.13}}, "electronic_permittivity_in_the_slab's_middle_in_r²SCAN": 10.9, "change_of_the_vacuum_level_from_the_clean_face's_in_r²SCAN_eV": 1.28}, "lines": [{"line": "Mo 3d5/2", "atom": "Mo1", "which_is": "Mo in Cl2HMoO2, bonded to 2 O, H and 2 Cl, and to Si of the surface", "atoms_like_it_with_itself": 1, "bond_lengths_ang": {"O": [1.65, 2.23], "H": [1.8], "Cl": [2.34, 2.36], "surface Si": [2.61]}, "height_over_the_clean_face's_outermost_heavy_atom_ang": 2.2, "doubt": "Its energy was slow to settle, probably as electrons drifted into a level that the hole pulls down. So every functional's value may include some or all of that transfer, and a measured line may be split, or lie higher. ", "binding_energy_eV": {"r²SCAN": 234.75, "HSE06": 235.1, "PBEsol": 234.45}, "shifts": [{"from": "free MoO2Cl2's Mo bonded to 2 O and 2 Cl", "eV": {"r²SCAN": -4.87, "HSE06": -5.18, "PBEsol": -4.69}, "initial-state_part_in_r²SCAN_eV": -2.38, "final-state_part_in_r²SCAN_eV": -2.49}], "in_r²SCAN": {"bader_charge_without_and_with_the_hole_e": [1.87, 1.61], "species'_gain_of_bader_electrons_with_the_hole": 0.54, "correction_for_the_hole's_images_already_included_eV": 2.67}}, {"line": "O 1s", "atom": "O2", "which_is": "O in Cl2HMoO2, bonded to Mo, and to 2 Si of the surface", "atoms_like_it_with_itself": 1, "bond_lengths_ang": {"Mo": [2.23], "surface Si": [1.68, 1.72]}, "height_over_the_clean_face's_outermost_heavy_atom_ang": 0.4, "binding_energy_eV": {"r²SCAN": 536.56, "HSE06": 536.5, "PBEsol": 536.62}, "shifts": [{"from": "free MoO2Cl2's O bonded to Mo", "eV": {"r²SCAN": -1.84, "HSE06": -1.94, "PBEsol": -1.85}, "initial-state_part_in_r²SCAN_eV": -0.48, "final-state_part_in_r²SCAN_eV": -1.36}], "in_r²SCAN": {"bader_charge_without_and_with_the_hole_e": [-1.61, -1.0], "species'_gain_of_bader_electrons_with_the_hole": 0.24, "correction_for_the_hole's_images_already_included_eV": 2.5}}, {"line": "Cl 2p3/2", "atom": "Cl3", "which_is": "Cl in Cl2HMoO2, bonded to Mo", "atoms_like_it_with_itself": 2, "bond_lengths_ang": {"Mo": [2.36]}, "height_over_the_clean_face's_outermost_heavy_atom_ang": 3.1, "binding_energy_eV": {"r²SCAN": 202.2, "HSE06": 202.08, "PBEsol": 202.35}, "shifts": [{"from": "free MoO2Cl2's Cl bonded to Mo", "eV": {"r²SCAN": -4.34, "HSE06": -4.51, "PBEsol": -4.22}, "initial-state_part_in_r²SCAN_eV": -2.54, "final-state_part_in_r²SCAN_eV": -1.8}], "in_r²SCAN": {"bader_charge_without_and_with_the_hole_e": [-0.57, 0.06], "species'_gain_of_bader_electrons_with_the_hole": 0.31, "range_of_the_like_atoms'_initial-state_shifts_from_this_one_eV": [0.0, 0.13], "correction_for_the_hole's_images_already_included_eV": 2.86}}, {"line": "O 1s", "atom": "O4", "which_is": "O in Cl2HMoO2, bonded to Mo", "atoms_like_it_with_itself": 1, "bond_lengths_ang": {"Mo": [1.65]}, "height_over_the_clean_face's_outermost_heavy_atom_ang": 2.7, "doubt": "Its energy was slow to settle, probably as electrons drifted into a level that the hole pulls down. So every functional's value may include some or all of that transfer, and a measured line may be split, or lie higher. ", "binding_energy_eV": {"r²SCAN": 535.69, "HSE06": 535.58, "PBEsol": 535.82}, "shifts": [{"from": "free MoO2Cl2's O bonded to Mo", "eV": {"r²SCAN": -2.7, "HSE06": -2.86, "PBEsol": -2.65}, "initial-state_part_in_r²SCAN_eV": -0.68, "final-state_part_in_r²SCAN_eV": -2.02}], "in_r²SCAN": {"bader_charge_without_and_with_the_hole_e": [-0.74, -0.5], "species'_gain_of_bader_electrons_with_the_hole": 0.42, "correction_for_the_hole's_images_already_included_eV": 2.73}}, {"line": "Si 2p3/2", "atom": "Si5", "which_is": "surface Si bonded to 3 Si, and to O of the species", "atoms_like_it_with_itself": 1, "bond_lengths_ang": {"Si": [2.31, 2.33, 2.36], "species O": [1.72]}, "height_over_the_clean_face's_outermost_heavy_atom_ang": -0.8, "binding_energy_eV": {"r²SCAN": 104.84, "HSE06": 104.94, "PBEsol": 104.88}, "shifts": [{"from": "the substrate's own line", "eV": {"r²SCAN": 0.85, "HSE06": 0.88, "PBEsol": 0.75}, "initial-state_part_in_r²SCAN_eV": 0.64, "final-state_part_in_r²SCAN_eV": 0.21}], "in_r²SCAN": {"bader_charge_without_and_with_the_hole_e": [0.47, -0.49], "correction_for_the_hole's_images_already_included_eV": 2.44}}, {"line": "Si 2p3/2", "atom": "Si6", "which_is": "surface Si bonded to H and 2 Si, and to O of the species", "atoms_like_it_with_itself": 1, "bond_lengths_ang": {"H": [1.48], "Si": [2.32, 2.32], "species O": [1.68]}, "height_over_the_clean_face's_outermost_heavy_atom_ang": 0.3, "binding_energy_eV": {"r²SCAN": 104.96, "HSE06": 105.0, "PBEsol": 104.96}, "shifts": [{"from": "the substrate's own line", "eV": {"r²SCAN": 0.97, "HSE06": 0.94, "PBEsol": 0.83}, "initial-state_part_in_r²SCAN_eV": 0.43, "final-state_part_in_r²SCAN_eV": 0.54}], "in_r²SCAN": {"bader_charge_without_and_with_the_hole_e": [1.33, 0.34], "correction_for_the_hole's_images_already_included_eV": 2.46}}, {"line": "Si 2p3/2", "atom": "Si7", "which_is": "surface Si bonded to H and 3 Si, and to Mo of the species", "atoms_like_it_with_itself": 1, "bond_lengths_ang": {"H": [1.69], "Si": [2.31, 2.31, 2.36], "species Mo": [2.61]}, "height_over_the_clean_face's_outermost_heavy_atom_ang": 0.0, "binding_energy_eV": {"r²SCAN": 104.09, "HSE06": 104.22, "PBEsol": 104.19}, "shifts": [{"from": "the substrate's own line", "eV": {"r²SCAN": 0.1, "HSE06": 0.15, "PBEsol": 0.07}, "initial-state_part_in_r²SCAN_eV": -0.01, "final-state_part_in_r²SCAN_eV": 0.11}], "in_r²SCAN": {"bader_charge_without_and_with_the_hole_e": [0.33, -1.12], "correction_for_the_hole's_images_already_included_eV": 2.48}}], "agreement_of_the_functionals": {"shifts_whose_sign_they_agree_on": 6, "shifts_whose_sign_they_disagree_on": 0, "other_shifts_within_0.1_eV_of_zero_in_one_or_more": 1, "their_mean_span": "0.21 eV, or 9% of the shifts' mean size"}, "clean_face's_top_atoms'_binding_energies_in_r²SCAN_eV": ["Si bonded to H and 3 Si, 0.0 Å deep: 104.18", "Si bonded to 4 Si, 0.8 Å deep: 104.00"], "structure": {"about": "In Å, with z along the outward normal. The atoms with lines are numbered, and the rest of the species and the slab's nearest atoms follow.", "cell_ang": [[11.531, 0.0, 0.0], [-5.766, 9.986, 0.0], [0.0, 0.0, 22.0]], "atoms": ["Mo1 0.00 0.00 0.00", "O2 0.67 -1.19 -1.76", "Cl3 0.02 -2.17 0.93", "O4 1.35 0.77 0.57", "Si5 -0.53 -0.79 -2.92", "Si6 2.00 -2.21 -1.90", "Si7 -0.44 1.39 -2.16", "H -0.74 1.56 -0.51", "Cl -1.93 0.35 1.28", "H 2.50 -2.48 -0.53", "Si -2.33 2.48 -2.93", "Si 1.56 -4.24 -2.93", "Si 3.61 -0.92 -2.97", "Si -2.35 -2.04 -2.19", "Si -0.28 -0.97 -5.27", "Si 1.58 2.37 -2.90", "H 3.59 1.27 -0.67", "H -2.38 -1.98 -0.70", "H -4.22 1.31 -0.67", "Si -2.27 4.67 -2.16", "H -2.28 4.66 -0.67", "Si 5.49 -2.02 -2.18", "Si 3.52 1.28 -2.15", "H -0.34 -5.36 -0.65"]}, "run_times": ["the ground state of a slab in VASP, in PBEsol and then r²SCAN, with its answer to a field (77 atoms): 582 s on 16 vCPUs (AMD EPYC).", "the ground state of a slab in VASP, in PBEsol and then r²SCAN and then HSE06 (77 atoms): 605 s on 16 vCPUs (AMD EPYC).", "a core hole of a slab in VASP, in PBEsol and then r²SCAN, 7 runs (77 atoms): 257 to 428 s each on 16 vCPUs (AMD EPYC, Intel Xeon).", "a core hole of a slab in VASP, in PBEsol and then r²SCAN and then HSE06, 7 runs (77 atoms): 262 to 515 s each on 16 vCPUs (AMD EPYC, Intel Xeon)."]}